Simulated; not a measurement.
{"formula": "Bi5V2O12", "space_group": "C2", "property": "piezoelectric response", "method": {"name": "r²SCAN+U (U = 1 eV on V), from the Berry phases and stresses of strained cells, the Born charges and the vibrations at Γ, at 0 K", "program": "dft", "known_error": "In our tests of r²SCAN on three crystals like wurtzite, d₃₃ was 2 to 20% from the measured one, and a soft crystal's coefficients, or those whose electrons' and atoms' parts largely cancel, can be much further off; none of those tests was on a magnet."}, "notes": ["The values leave out spin–orbit coupling.", "The remaining notes are on the crystal's structure and ground state.", "r²SCAN+U can choose the wrong magnetic order, or give one to a crystal that really has none.", "A U can give moments to a compound with one d electron that really has none, as it does the metal SrVO₃, and VO₂, whose ions really pair.", "With a U, an order of the d orbitals can distort a crystal far more than it really does."], "caution": "Some of these results are doubtful; see the notes after them.", "values": {"largest_longitudinal_e_C_per_m2": null, "largest_longitudinal_d_pC_per_N": null, "largest_shear_d_pC_per_N": null, "size_of_hydrostatic_d_pC_per_N": null, "largest_longitudinal_g_mV_m_per_N": null, "largest_thickness_coupling_k2_percent": null, "largest_shear_thickness_coupling_k2_percent": null, "largest_clamped_film_e31f_C_per_m2": null, "largest_harvesting_figure_GPa": null, "e_C_per_m2": null, "d_pC_per_N": null}, "structure": {"cell": {"a": 12.527, "b": 6.048, "c": 7.433, "beta": 107.02}, "sites": [["Bi", "2a", 0, 0, 0], ["Bi", "4c", 0.1853, 0.4959, 0.8571], ["Bi", "4c", 0.1881, 0.4968, 0.33], ["V", "2b", 0, 0.2025, 0.5], ["V", "2b", 0, 0.7362, 0.5], ["O", "4c", 0.0006, 0.0115, 0.6774], ["O", "4c", 0.0015, 0.4975, 0.3229], ["O", "4c", 0.1473, 0.259, 0.0756], ["O", "4c", 0.1497, 0.2609, 0.574], ["O", "4c", 0.1513, 0.7445, 0.0753], ["O", "4c", 0.1517, 0.7477, 0.5772]], "relaxed_in": "r²SCAN+U (U = 1 eV on V)", "starting_structure": "a calculated one from the Alexandria database"}, "ground_state": {"method": "r²SCAN+U", "program": "dft", "energy_above_hull_meV_per_atom": 79, "magnetic_order": "antiferromagnetic"}, "notes_on_the_results": {"notes": ["No reliable coefficients were found. A vibration at Γ is imaginary, at 52i cm⁻¹, so in r²SCAN+U the crystal would distort, unless zero-point motion or heat holds it. The response to a strain is given only at a minimum. That vibration's kinetic energy is 61% Bi and 39% O. Moving the atoms along the vibration at 52i cm⁻¹ would lower the space group to P1.", "The remaining notes are on the crystal's structure and ground state.", "The crystal's relaxation began in space group C2/m with 19 atoms in the primitive cell, and didn't keep that symmetry."]}, "run_times": {"this_property": ["r²SCAN+U finite-difference Γ-point phonons with their ground state (38 atoms, 30 k-points, spin-polarised): 2.3 h on 16 vCPUs (AMD EPYC).", "r²SCAN+U single point with Berry-phase polarisation, 58 runs (38 atoms, 5×5×5 k-mesh, spin-polarised): 5.8 to 12 min each on 32 vCPUs (AMD EPYC), summing to 8.2 h.", "HSE06 single point (38 atoms, 12 k-points, spin-polarised): 11 min on 16 vCPUs (AMD EPYC).", "HSE06 DFPT permittivity and Born charges with their ground state (38 atoms, 12 k-points, spin-polarised): 92 min on 32 vCPUs (AMD EPYC).", "PBEsol+U single point, 3 runs (38 atoms, spin-polarised): from 17 s (24 k-points) to 26 s (72 k-points) on 16 vCPUs (AMD EPYC), summing to 69 s.", "PBEsol+U search for the lowest filling of the orbitals (38 atoms, 9 k-points, spin-polarised, light settings): 2.2 min on 4 vCPUs (AMD EPYC).", "PBEsol+U single point with band energies, 2 runs (38 atoms, 72 k-points, spin-polarised): 82 s (bands at 45 k-points) and 97 s (bands at 62 k-points) on 16 vCPUs (AMD EPYC).", "PBEsol+U DFPT permittivity and Born charges with their ground state (38 atoms, 12 k-points, spin-polarised): 7.3 min on 16 vCPUs (AMD EPYC).", "PBEsol+U DFPT permittivity and Born charges with their ground state (38 atoms, 48 k-points, 288-point k-mesh for the field's response in a reduced basis, spin-polarised): 43 min on 32 vCPUs (Intel Xeon).", "Together these used 378 vCPU-hours."]}}